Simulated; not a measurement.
{"formula": "LuScO3", "space_group": "Pnma", "property": "band gap", "method": {"name": "HSE06, without phonons or spin–orbit coupling, but for the values that name the coupling", "program": "dft"}, "notes": ["Coordinates of k are in the reciprocal axes of the conventional cell."], "structure": {"cell": {"a": 5.647, "b": 7.896, "c": 5.337}, "sites": [["Lu", "4c", 0.064, 0.25, 0.4772], ["Sc", "4a", 0, 0, 0], ["O", "4c", 0.4363, 0.25, 0.6391], ["O", "8d", 0.1922, 0.5729, 0.6887]], "relaxed_in": "r²SCAN", "starting_structure": "a calculated one from the Materials Project"}, "values": {"band_gap_eV": 6.41, "gap_type": "indirect", "valence_top_at": "Γ", "conduction_bottom_at": "zone-boundary point k = (0.5, 0, 0.5)", "least_direct_gap_eV": 6.51, "least_direct_gap_at": "Γ", "band_gap_with_spin_orbit_eV": 6.37}, "ground_state": {"method": "r²SCAN", "program": "dft", "energy_above_hull_meV_per_atom": 43, "band_gap_eV": 5.18, "magnetic_order": "none"}, "notes_on_the_results": {"notes": ["The gap with spin–orbit coupling is HSE06's, less the 0.04 eV that the coupling takes from the gap in r²SCAN on this structure."], "on_the_method": {"known_error": "In our tests on 19 crystals other than halides to which it gave over 6 eV, HSE06 missed the measured gap, mostly an edge of absorption, by 0.65 eV on average, and was usually too narrow."}}, "run_times": {"this_property": ["HSE06 single point with band energies (20 atoms, 24 k-points, bands at 2 k-points): 53 s on 16 vCPUs (AMD EPYC).", "r²SCAN+SOC single point with band energies (20 atoms, 36 k-points, with a search for the band edges): 8.1 min on 16 vCPUs (Intel Xeon).", "Together these used 2.4 vCPU-hours.", "Of these, the runs added for a study of the band edges with spin–orbit coupling used 2.2 vCPU-hours."]}}